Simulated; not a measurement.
{"formula": "Ca2Sb2O7", "space_group": "Imma", "property": "surface energy and band edges", "of": {"face": "(1 0 1)", "terminations": ["2 O, with 2 O at 0.44 Å and CaSb3 at 1.20 Å beneath it as cut", "2 O, with O at 0.39 Å beneath it as cut"]}, "method": {"name": "r²SCAN on a slab", "program": "dft"}, "notes": ["The cut breaks 18.7 Ca–O (2.24 to 2.72 Å) and 5.6 Sb–O (1.97 to 2.00 Å) bonds per nm², for the two new faces together.", "The slab's two sides differ, so its energy and stress are their means, and any pair of numbers is in the order of the terminations.", "The slab is bare and stoichiometric. A learned potential (PET-OMat) chose its cut.", "The values leave out spin–orbit coupling.", "The remaining notes are on the crystal's structure and ground state.", "The gap in r²SCAN is typically 20 to 30% too narrow, by our tests."], "caution": "Some of these results are doubtful; see the notes after them.", "values": {"mean_surface_energy_J_per_m2": null, "ionisation_energy_eV": null, "electron_affinity_eV": null}, "structure": {"cell": {"a": 7.314, "b": 10.228, "c": 7.479}, "sites": [["Ca", "4a", 0, 0, 0], ["Ca", "4c", 0.25, 0.25, 0.25], ["Sb", "4b", 0, 0, 0.5], ["Sb", "4d", 0.25, 0.25, 0.75], ["O", "4e", 0, 0.25, 0.8472], ["O", "8h", 0, 0.0938, 0.2713], ["O", "16j", 0.2086, 0.1182, 0.5634]], "relaxed_in": "r²SCAN", "starting_structure": "a calculated one from the Materials Project", "slab": {"atoms": 66, "thickness_A": 15.7, "surface_cell": {"a": 7.32, "b": 7.32, "gamma": 91.3}}}, "ground_state": {"method": "r²SCAN", "program": "dft", "energy_above_hull_meV_per_atom": 0, "magnetic_order": "none"}, "notes_on_the_results": {"notes": ["As cut, the slab has an electric field inside, from a polar cut or from charge that passes between its sides, and it wasn't relaxed. Another termination of this face needn't have one. Such a field tilts a slab's levels, and makes its energy depend on its thickness. So its figures are unreliable, and none is given as a value.", "The remaining notes are on the crystal's structure and ground state.", "Only estimates put some other structures of this formula higher, so one may still be lower. They rest partly on a stored DFT result in the DFT code's r²SCAN+rVV10, shifted by a fit to the scale of the DFT code's r²SCAN, and partly on structures that a learned potential relaxed, and DFT didn't."], "on_the_method": {"known_error": "None applies, since it gives no value."}}, "run_times": {"this_property": ["The learned potential PET-OMat, first guess at the structure, which DFT may not use (22 atoms): 12 s on 4 vCPUs (AMD EPYC).", "The learned potential PET-OMat, screening and relaxations of candidate slabs, 4 runs (at most 128 atoms): from 2.4 min (1 face) to 6.3 min (12 faces) on 16 vCPUs, summing to 15 min.", "r²SCAN single point, 26 runs: from 11 s (44 atoms, 24 k-points) to 10 min (132 atoms, 40 k-points, cell with vacuum) on 16 vCPUs (AMD EPYC), summing to 58 min.", "r²SCAN single point, 4 runs: from 13 s (22 atoms, 36 k-points) to 30 s (44 atoms, 20 k-points) on 4 vCPUs (AMD EPYC), summing to 77 s.", "r²SCAN single point, 3 runs: from 19 s (22 atoms, 108 k-points) to 1.8 min (22 atoms, 704 k-points) on 4 vCPUs, summing to 3.2 min.", "r²SCAN single point (88 atoms, 6 k-points, cell with vacuum): 39 s on 16 vCPUs (AMD EPYC).", "r²SCAN relaxation in a fixed cell (88 atoms, 6 k-points, cell with vacuum, 7 steps): 6 s on one H100 GPU.", "r²SCAN relaxation in a fixed cell, 5 runs (cell with vacuum): from 50 s (66 atoms, 6 k-points, 9 steps) to 3.1 min (132 atoms, 6 k-points, 9 steps) on 16 vCPUs (AMD EPYC), summing to 8.8 min.", "r²SCAN single point with band energies (132 atoms, 6 k-points, bands at 17 k-points, cell with vacuum): 4.2 min on 16 vCPUs (AMD EPYC).", "r²SCAN single point with band energies, 2 runs (22 atoms, bands at 1 k-point): 9 s (3×3×3 k-mesh) and 12 s (45 k-points) on 4 vCPUs (AMD EPYC).", "HSE06 single point with band energies (22 atoms, 45 k-points, bands at 2 k-points): 33 s on 16 vCPUs (AMD EPYC).", "HSE06 single point, 2 runs (cell with vacuum): 85 s (88 atoms, 2 k-points) and 2.9 min (66 atoms, 6 k-points) on 16 vCPUs (AMD EPYC).", "Together these used 25 vCPU-hours and 6 s of an H100.", "These runs were for 8 cuts of its faces together."]}}